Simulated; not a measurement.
{"formula": "NaTl2MnCl6", "space_group": "I4/m", "property": "effective masses", "method": {"name": "r²SCAN+U+rVV10 without spin–orbit coupling or phonons, as the bare bands' conductivity masses, averaged over each edge's carriers at 300 K", "program": "The DFT code and BoltzTraP2 26.3.1"}, "notes": ["A carrier's mass is the harmonic mean over directions.", "The distance to the next band is the least at one k-point, among the states within 0.1 eV of the edge.", "A density-of-states mass is that of one band with both spins which would hold as many carriers.", "The moments are held in their order, which a real crystal may have lost at 300 K. Another order, even of nearly the same energy, can halve or double a heavy mass.", "These masses can depend strongly on the U, and with the same U two codes differed by a quarter in one of our tests. Real carriers in such a crystal may hop as small polarons, which are left out.", "Coordinates of k are in the reciprocal axes of the conventional cell.", "The remaining notes are on the crystal's structure and ground state.", "In our tests on five chlorides and bromides, the gap in r²SCAN with a U was up to 1.5 eV too narrow.", "r²SCAN+U+rVV10 can choose the wrong magnetic order, or give one to a crystal that really has none."], "caution": "Some of these results are doubtful; see the notes after them.", "structure": {"cell": {"a": 6.866, "c": 10.667}, "sites": [["Na", "2a", 0, 0, 0], ["Tl", "4d", 0, 0.5, 0.25], ["Mn", "2b", 0, 0, 0.5], ["Cl", "4e", 0, 0, 0.255], ["Cl", "8h", 0.2135, 0.3267, 0]], "relaxed_in": "r²SCAN+U+rVV10 (U = 1.7 eV on Mn)", "starting_structure": "a calculated one from the Open Quantum Materials Database"}, "values": {"electron_mass_mₑ": 4.3, "electron_masses_by_direction_mₑ": {"in the ab plane": 3.3, "along c": 11}, "electron_density_of_states_mass_mₑ": 3.2, "effective_density_of_conduction_states_at_300_K_per_cm3": 1.4e+20, "conduction_bottom_at": "zone-boundary point k = (0.5, 0.5, 0.5)", "distance_to_the_next_conduction_band_of_its_spin_eV": 3.46, "distance_to_the_conduction_bottom_of_the_other_spin_eV": 2.45, "hole_mass_mₑ": 2.6, "hole_masses_by_direction_mₑ": {"in the ab plane": 2.7, "along c": 2.6}, "hole_density_of_states_mass_mₑ": 2.3, "effective_density_of_valence_states_at_300_K_per_cm3": 8.5e+19, "valence_top_at": "Γ", "distance_to_the_next_valence_band_of_its_spin_eV": 0.0, "distance_to_the_valence_top_of_the_other_spin_eV": 0.04}, "ground_state": {"method": "r²SCAN+U+rVV10", "program": "dft", "energy_above_hull_meV_per_atom": 49, "magnetic_order": "ferromagnetic"}, "notes_on_the_results": {"notes": ["HSE06 puts the valence top at zone-boundary point k = (0.5, 0.5, 0), so the holes' masses may differ from these.", "The gap of these bands, 0.72 eV, is well under HSE06's, 1.62, but HSE06 can overstate the gaps of such compounds, so either may be the nearer."], "on_the_method": {"known_error": "We have no test on magnets or on bands as narrow as its electrons', whose masses depend strongly on the functional and the U, and whose real carriers often hop as small polarons."}}, "run_times": {"this_property": ["r²SCAN+U+rVV10 single point with band energies, 5 runs (10 atoms, 256 k-points, spin-polarised): from 19 s (bands at 34 k-points) to 44 s (bands at 229 k-points) on 16 vCPUs (Intel Xeon), summing to 2.5 min.", "BoltzTraP2, band interpolation and Boltzmann transport (10 atoms, 6 bands, 485 irreducible k-points): 4 s on 4 vCPUs (AMD EPYC).", "Together these used 40 vCPU-minutes."]}}